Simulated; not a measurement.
{"material": "amorphous As₂₃Sb₆Te₇₁", "family": "chalcogenide glasses", "design": {"Ge": 0, "As": 23, "Sb": 6, "Si": 0, "Ga": 0, "chalcogens": {"Te": 100}}, "nominal_atomic_percent": {"As": 23, "Sb": 6, "Te": 71.0}, "method": "One small cell of this glass, which a learned potential quenched from the melt. r²SCAN-D3 in the DFT code relaxed the atoms without spin, in a cell whose volume the potential had set, and HSE06 was run on the result. A gap lies between a cell's highest filled and lowest empty levels at Γ. The gap without tail states leaves about four orbitals per hundred atoms out of each band. The formation energy is from the elements' crystals, with no correction. The quench is many orders of magnitude faster than any real melt's, and the glass has no hydrogen or pores, so a deposited film may be denser or lighter. This composition may crystallise or unmix when it is really melted. In tests r²SCAN-D3 lowered the potential's resting cells by 20 to 75 meV/atom, so the potential's structures are approximate. No glass with Sb and without Ge was compared with measurements. In such selenides this potential has given Sb four Se at 2.72 Å, where measured Ge–Ga–Sb–Se glasses have three at 2.58 Å, so this network may be its artefact.", "check_against_measurements": "None of these values has been checked against measurements.", "atoms_in_the_cell": {"As": 19, "Sb": 5, "Te": 59}, "shows_crystalline_order": false, "formation_energy_ev_per_atom": 0.1, "r2scan_gap_ev": 0.515, "r2scan_gap_without_tail_states_ev": 0.962, "hse06_gap_ev": 0.761, "hse06_gap_without_tail_states_ev": 1.278, "relaxation": {"converged": true, "steps": 27, "energy_change_ev": -2.745, "largest_force_left_ev_per_angstrom": 0.022}, "structure_from_the_learned_potential": {"cubic_cell_side_angstrom": 14.075, "positions_angstrom": {"As": [[12.262, 12.299, 2.744], [11.965, 13.687, 10.622], [5.644, 9.003, 3.513], [11.446, 8.979, 4.877], [4.186, 9.974, 6.946], [11.476, 10.74, 8.55], [13.718, 11.542, 7.652], [0.137, 4.958, 1.947], [11.226, 1.505, 4.284], [13.527, 4.78, 7.766], [0.763, 2.649, 7.897], [4.856, 3.332, 11.851], [0.94, 13.632, 0.01], [10.164, 13.468, 3.52], [5.738, 6.979, 11.627], [12.583, 6.685, 1.103], [2.233, 3.462, 9.77], [0.88, 8.008, 6.783], [3.591, 1.587, 13.038]], "Sb": [[4.832, 12.007, 10.111], [6.083, 1.735, 9.997], [4.765, 2.378, 6.191], [10.129, 7.84, 11.534], [11.005, 3.33, 13.774]], "Te": [[11.017, 4.405, 8.56], [7.704, 0.591, 6.414], [6.135, 13.338, 12.292], [9.358, 11.409, 13.755], [9.116, 2.718, 5.307], [8.705, 7.616, 0.012], [9.332, 4.446, 1.763], [6.638, 0.964, 2.148], [13.329, 4.835, 4.476], [6.401, 8.942, 13.333], [5.46, 4.217, 4.088], [10.497, 14.006, 8.385], [11.616, 10.108, 12.369], [3.483, 0.975, 2.947], [0.789, 5.661, 9.87], [8.872, 13.102, 11.61], [12.45, 0.539, 6.42], [0.382, 8.474, 0.593], [10.281, 10.927, 6.205], [8.27, 9.757, 10.05], [9.941, 6.744, 7.427], [3.141, 11.161, 4.785], [6.605, 9.958, 5.842], [5.947, 3.968, 8.196], [3.202, 7.756, 11.423], [2.048, 7.582, 2.87], [1.821, 12.031, 12.115], [1.731, 11.872, 1.844], [0.016, 8.73, 11.738], [4.126, 6.68, 1.298], [7.126, 12.041, 8.393], [6.828, 3.476, 13.612], [9.315, 0.534, 1.291], [7.78, 7.426, 3.334], [0.285, 13.37, 9.506], [1.306, 9.785, 8.715], [6.511, 10.948, 1.935], [2.556, 5.704, 13.257], [1.211, 2.188, 11.861], [2.026, 13.345, 6.054], [0.774, 0.68, 3.97], [10.712, 5.65, 3.919], [12.314, 5.686, 12.764], [6.944, 5.975, 5.606], [6.443, 7.866, 9.252], [9.128, 2.27, 10.389], [13.224, 2.56, 1.292], [10.911, 10.036, 2.482], [12.005, 8.108, 8.775], [6.673, 12.96, 4.019], [12.4, 13.209, 0.21], [3.349, 10.617, 14.035], [3.769, 0.305, 8.994], [12.315, 2.226, 10.885], [3.096, 3.017, 1.142], [3.429, 7.551, 6.242], [14.018, 9.653, 4.899], [8.429, 4.667, 11.625], [2.249, 3.823, 6.076]]}}, "structure_relaxed_by_dft": {"cubic_cell_side_angstrom": 14.075, "positions_angstrom": {"As": [[12.363, 12.385, 2.821], [11.47, 13.826, 10.748], [5.508, 8.847, 3.636], [11.512, 9.198, 4.742], [5.025, 9.885, 7.348], [11.445, 10.881, 8.424], [13.636, 11.966, 7.662], [0.326, 5.049, 2.466], [11.304, 1.451, 4.689], [13.773, 4.841, 7.452], [0.782, 2.647, 7.879], [4.929, 3.292, 11.799], [1.191, 13.688, 0.395], [10.293, 13.518, 3.659], [5.859, 6.51, 11.338], [12.949, 6.698, 1.299], [2.277, 3.592, 9.646], [0.767, 8.06, 6.815], [3.329, 1.715, 12.912]], "Sb": [[4.215, 11.912, 10.345], [5.994, 1.47, 10.101], [4.82, 2.109, 6.314], [10.326, 7.919, 11.203], [11.256, 3.26, 14.051]], "Te": [[11.265, 4.596, 8.266], [7.592, 0.238, 6.261], [5.561, 12.756, 12.683], [9.279, 11.262, 13.576], [8.979, 2.434, 5.383], [8.962, 7.519, 13.824], [9.614, 3.864, 2.229], [6.735, 0.299, 1.767], [12.794, 5.556, 4.535], [6.46, 8.357, 13.069], [5.595, 3.748, 4.149], [9.879, 13.781, 8.517], [11.5, 10.361, 12.071], [3.902, 1.137, 2.882], [1.023, 5.95, 9.457], [8.183, 13.268, 11.974], [12.148, 0.58, 7.013], [0.356, 8.905, 0.57], [10.368, 11.169, 6.049], [8.371, 9.511, 9.949], [10.33, 6.767, 6.786], [3.166, 10.855, 5.614], [7.018, 9.668, 5.638], [6.034, 3.703, 8.354], [3.5, 7.702, 11.231], [1.774, 8.154, 2.919], [1.518, 11.95, 12.404], [2.126, 11.972, 2.147], [0.156, 9.121, 10.836], [3.831, 6.815, 1.401], [6.303, 11.95, 8.443], [6.617, 3.472, 13.827], [9.508, 0.692, 1.431], [7.193, 6.93, 2.964], [13.941, 13.508, 9.895], [1.465, 10.028, 8.548], [6.242, 10.478, 1.73], [2.541, 5.978, 13.212], [1.144, 2.86, 11.95], [2.453, 13.652, 6.229], [1.247, 0.382, 3.868], [10.616, 6.439, 2.926], [12.363, 5.679, 13.094], [7.124, 5.744, 5.424], [6.866, 7.426, 9.029], [9.024, 2.807, 10.034], [13.632, 2.736, 1.457], [10.952, 10.198, 2.365], [12.098, 8.281, 8.498], [6.738, 12.455, 3.796], [12.614, 13.274, 0.378], [2.938, 10.211, 0.027], [3.358, 0.428, 9.499], [11.743, 2.376, 10.716], [3.466, 3.161, 1.074], [3.187, 7.619, 5.81], [14.041, 9.949, 5.029], [8.57, 4.632, 12.156], [2.41, 3.686, 6.071]]}}, "run_times": ["a learned potential's quench at 0.5 K/ps in LAMMPS, 4 melts to a run, 4 runs (400 atoms): 4,261 to 4,460 s each on 4 vCPUs (AMD EPYC, Intel Xeon).", "a learned potential's quench of 6 small cells in LAMMPS (82 atoms): 195 s on 4 vCPUs (AMD EPYC).", "r²SCAN-D3 relaxation, 6 runs (82 to 83 atoms): 242 to 472 s each on 16 vCPUs (AMD EPYC).", "r²SCAN-D3 single point, 6 runs (82 to 83 atoms): 11 to 26 s each on 16 vCPUs (AMD EPYC, Intel Xeon).", "HSE06 single point, 6 runs (82 to 83 atoms): 37 to 85 s each on 16 vCPUs (AMD EPYC, Intel Xeon)."]}